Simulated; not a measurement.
{"series": "Wet etching by H₂O₂, keeping its O–O bond, with 3 further water molecules: M(OH)F₂–OM(OH)₃", "what_changes": "the element M", "about": "These values are gathered from the members' own records, and the series may have further members that aren't given here. A pair of members is compared in the methods that have both. The methods disagree on it if two put it in opposite orders, each by more than any stated margin, and it's otherwise too close to tell if one is within that margin. Signs are counted likewise. A percentage is null where the mean size is within the margin. Agreement between methods doesn't show that they're right.", "quantities": [{"quantity": "the free-energy barrier at 25 °C, in kJ/mol, as the largest rise from the separate reactants, their complex or an intermediate", "methods_and_checks": ["Each cluster is a free molecule, whose name gives the bond that breaks after a dash, or as atoms 1 and 2 of its SMILES, and one step's rate isn't a film's etch rate. The functionals' values are def2-TZVPD single points by PySCF 2.15.1, in SMD water unless another continuum is named, on B3LYP-D4's structures, which a learned potential proposed, and with B3LYP-D4's vibrations. Any CCSD(T) is Psi4 1.11's DLPNO, with MP2's correction to the basis limit and ωB97M-V's solvation. The separate reactants are the cluster alone, and the etchant with its waters, each at 1 mol/L but for water, which is pure. Every method's barrier is along the path whose top is the lowest found by ωB97M-V, though it may start from a minimum beside that path, and every method's highest free energy is on that same path, which needn't be the lowest by the other methods. These calculations missed their check against measurements. ωB97M-V's barriers are 13 kJ/mol (17%) off on average for molecules in water, and order 49 of 53 clearly different pairs rightly, but its differences are about as far off as the measured ones are large. Against films' etch rates it's 27 kJ/mol (30%) off for Si, Ge and their compounds, and 44 (54%) too low for metals' oxides. It orders only 24 of 35 clear pairs of films rightly, and wrongly makes nitride faster than silica in dilute HF, and Ge slower than Si in H₂O₂.", {"for": ["Sn(OH)F₂–OSn(OH)₃", "Ti(OH)F₂–OTi(OH)₃", "Zr(OH)F₂–OZr(OH)₃", "Hf(OH)F₂–OHf(OH)₃"], "about": "A metal starts with at most four neighbours here, fewer than it has in many solids, and so may react far more easily than its film. Its levels include its uptake of water, which is taken to be fast, so they aren't like for like with a nonmetal's. It can take up only the case's own few waters, which it shares with any second metal, so it may still have too few."}], "members": [{"member": "Ge(OH)F₂–OGe(OH)₃", "note": "Associative. Its record lists a doubt.", "PBE0-D3(BJ)": 34.4, "r²SCAN-D4": 24.7, "LC-ωPBE-D3(BJ)": 35.8, "ωB97M-V in C-PCM": 26.1}, {"member": "Sn(OH)F₂–OSn(OH)₃", "note": "Binding first. Its record lists a doubt.", "ωB97M-V": 58.7, "PBE0-D3(BJ)": 55.5, "r²SCAN-D4": 62.2, "LC-ωPBE-D3(BJ)": 59.3, "ωB97M-V in C-PCM": 71.2}, {"member": "Ti(OH)F₂–OTi(OH)₃", "note": "Binding first.", "ωB97M-V": 38.3, "PBE0-D3(BJ)": 44.6, "r²SCAN-D4": 41.6, "LC-ωPBE-D3(BJ)": 37.2, "ωB97M-V in C-PCM": 41.9}, {"member": "Zr(OH)F₂–OZr(OH)₃", "note": "Binding first.", "ωB97M-V": 66.2, "PBE0-D3(BJ)": 59.2, "r²SCAN-D4": 57.5, "LC-ωPBE-D3(BJ)": 65.4, "ωB97M-V in C-PCM": 78.6}, {"member": "Hf(OH)F₂–OHf(OH)₃", "note": "Binding first.", "ωB97M-V": 67.5, "PBE0-D3(BJ)": 60.8, "r²SCAN-D4": 62.6, "LC-ωPBE-D3(BJ)": 67.8, "ωB97M-V in C-PCM": 74.2}]}, {"quantity": "the path's highest free energy above the separate reactants at 25 °C, in kJ/mol", "methods_and_checks": ["Each cluster is a free molecule, whose name gives the bond that breaks after a dash, or as atoms 1 and 2 of its SMILES, and one step's rate isn't a film's etch rate. The functionals' values are def2-TZVPD single points by PySCF 2.15.1, in SMD water unless another continuum is named, on B3LYP-D4's structures, which a learned potential proposed, and with B3LYP-D4's vibrations. Any CCSD(T) is Psi4 1.11's DLPNO, with MP2's correction to the basis limit and ωB97M-V's solvation. The separate reactants are the cluster alone, and the etchant with its waters, each at 1 mol/L but for water, which is pure. Every method's barrier is along the path whose top is the lowest found by ωB97M-V, though it may start from a minimum beside that path, and every method's highest free energy is on that same path, which needn't be the lowest by the other methods. These calculations missed their check against measurements. ωB97M-V's barriers are 13 kJ/mol (17%) off on average for molecules in water, and order 49 of 53 clearly different pairs rightly, but its differences are about as far off as the measured ones are large. Against films' etch rates it's 27 kJ/mol (30%) off for Si, Ge and their compounds, and 44 (54%) too low for metals' oxides. It orders only 24 of 35 clear pairs of films rightly, and wrongly makes nitride faster than silica in dilute HF, and Ge slower than Si in H₂O₂.", {"for": ["Sn(OH)F₂–OSn(OH)₃", "Ti(OH)F₂–OTi(OH)₃", "Zr(OH)F₂–OZr(OH)₃", "Hf(OH)F₂–OHf(OH)₃"], "about": "A metal starts with at most four neighbours here, fewer than it has in many solids, and so may react far more easily than its film. Its levels include its uptake of water, which is taken to be fast, so they aren't like for like with a nonmetal's. It can take up only the case's own few waters, which it shares with any second metal, so it may still have too few."}], "members": [{"member": "Ge(OH)F₂–OGe(OH)₃", "ωB97M-V": 27.6, "PBE0-D3(BJ)": 32.0, "r²SCAN-D4": 16.7, "LC-ωPBE-D3(BJ)": 35.8, "ωB97M-V in C-PCM": 26.1}, {"member": "Sn(OH)F₂–OSn(OH)₃", "ωB97M-V": -75.3, "PBE0-D3(BJ)": -61.3, "r²SCAN-D4": -89.9, "LC-ωPBE-D3(BJ)": -71.9, "ωB97M-V in C-PCM": -78.7}, {"member": "Ti(OH)F₂–OTi(OH)₃", "ωB97M-V": -3.2, "PBE0-D3(BJ)": 12.8, "r²SCAN-D4": -8.9, "LC-ωPBE-D3(BJ)": 6.4, "ωB97M-V in C-PCM": -13.7}, {"member": "Zr(OH)F₂–OZr(OH)₃", "ωB97M-V": -56.9, "PBE0-D3(BJ)": -37.6, "r²SCAN-D4": -66.1, "LC-ωPBE-D3(BJ)": -52.4, "ωB97M-V in C-PCM": -88.8}, {"member": "Hf(OH)F₂–OHf(OH)₃", "ωB97M-V": -72.6, "PBE0-D3(BJ)": -47.4, "r²SCAN-D4": -76.7, "LC-ωPBE-D3(BJ)": -64.1, "ωB97M-V in C-PCM": -115.6}], "agreement": {"margin": 4.0, "all methods": {"on_each_member's_sign": {"agree": 4, "disagree": 1}, "on_each_pair's_order": {"agree": 8, "disagree": 2}}, "PBE0-D3(BJ) against ωB97M-V": {"on_each_member's_sign": {"agree": 4, "disagree": 0, "too_close_to_tell": 1}, "on_each_pair's_order": {"agree": 9, "disagree": 0, "too_close_to_tell": 1}, "mean_difference": 15.8, "mean_absolute_difference_as_percent_of_the_mean_size": 33.5, "mean_absolute_difference_in_changes_between_members_as_percent_of_their_mean_size": 17.0}, "r²SCAN-D4 against ωB97M-V": {"on_each_member's_sign": {"agree": 4, "disagree": 0, "too_close_to_tell": 1}, "on_each_pair's_order": {"agree": 9, "disagree": 0, "too_close_to_tell": 1}, "mean_difference": -8.9, "mean_absolute_difference_as_percent_of_the_mean_size": 18.9, "mean_absolute_difference_in_changes_between_members_as_percent_of_their_mean_size": 9.5}, "LC-ωPBE-D3(BJ) against ωB97M-V": {"on_each_member's_sign": {"agree": 4, "disagree": 0, "too_close_to_tell": 1}, "on_each_pair's_order": {"agree": 9, "disagree": 0, "too_close_to_tell": 1}, "mean_difference": 6.84, "mean_absolute_difference_as_percent_of_the_mean_size": 14.5, "mean_absolute_difference_in_changes_between_members_as_percent_of_their_mean_size": 6.0}, "ωB97M-V in C-PCM against ωB97M-V": {"on_each_member's_sign": {"agree": 4, "disagree": 0, "too_close_to_tell": 1}, "on_each_pair's_order": {"agree": 8, "disagree": 1, "too_close_to_tell": 1}, "mean_difference": -18.1, "mean_absolute_difference_as_percent_of_the_mean_size": 38.3, "mean_absolute_difference_in_changes_between_members_as_percent_of_their_mean_size": 40.5}}}, {"quantity": "the free energy of the whole reaction with the neutral reagent, between separate molecules with no explicit water at 25 °C, in kJ/mol", "methods_and_checks": ["Each cluster is a free molecule, whose name gives the bond that breaks after a dash, or as atoms 1 and 2 of its SMILES, and one step's rate isn't a film's etch rate. The functionals' values are def2-TZVPD single points by PySCF 2.15.1, in SMD water unless another continuum is named, on B3LYP-D4's structures, which a learned potential proposed, and with B3LYP-D4's vibrations. Any CCSD(T) is Psi4 1.11's DLPNO, with MP2's correction to the basis limit and ωB97M-V's solvation. The separate reactants are the cluster alone, and the etchant with its waters, each at 1 mol/L but for water, which is pure.", "Against eight measured equilibria, ωB97M-V's net reactions are 28 kJ/mol (109%) too favourable for the four in which HF replaces a borate's OH, and 6 (47%) off on average for the rest."], "members": [{"member": "Ge(OH)F₂–OGe(OH)₃", "ωB97M-V": 24.8, "PBE0-D3(BJ)": 25.5, "r²SCAN-D4": 20.9, "LC-ωPBE-D3(BJ)": 27.6, "CCSD(T)": 24.6, "ωB97M-V in C-PCM": 27.5}, {"member": "Sn(OH)F₂–OSn(OH)₃", "ωB97M-V": 15.0, "PBE0-D3(BJ)": 14.6, "r²SCAN-D4": 9.7, "LC-ωPBE-D3(BJ)": 17.7, "CCSD(T)": 19.5, "ωB97M-V in C-PCM": 17.9}, {"member": "Ti(OH)F₂–OTi(OH)₃", "ωB97M-V": 10.4, "PBE0-D3(BJ)": 13.9, "r²SCAN-D4": 2.4, "LC-ωPBE-D3(BJ)": 14.5, "CCSD(T)": 14.2, "ωB97M-V in C-PCM": 6.5}, {"member": "Zr(OH)F₂–OZr(OH)₃", "ωB97M-V": 2.7, "PBE0-D3(BJ)": 8.6, "r²SCAN-D4": 0.1, "LC-ωPBE-D3(BJ)": 6.3, "CCSD(T)": 5.5, "ωB97M-V in C-PCM": -8.3}, {"member": "Hf(OH)F₂–OHf(OH)₃", "ωB97M-V": 7.6, "PBE0-D3(BJ)": 12.2, "r²SCAN-D4": 4.5, "LC-ωPBE-D3(BJ)": 10.9, "CCSD(T)": 9.1, "ωB97M-V in C-PCM": 1.2}], "agreement": {"margin": 4.0, "all methods": {"on_each_member's_sign": {"agree": 2, "disagree": 1, "too_close_to_tell": 2}, "on_each_pair's_order": {"agree": 5, "disagree": 0, "too_close_to_tell": 5}}, "PBE0-D3(BJ) against ωB97M-V": {"on_each_member's_sign": {"agree": 4, "disagree": 0, "too_close_to_tell": 1}, "on_each_pair's_order": {"agree": 6, "disagree": 0, "too_close_to_tell": 4}, "mean_difference": 2.86, "mean_absolute_difference_as_percent_of_the_mean_size": 25.0, "mean_absolute_difference_in_changes_between_members_as_percent_of_their_mean_size": 32.0}, "r²SCAN-D4 against ωB97M-V": {"on_each_member's_sign": {"agree": 3, "disagree": 0, "too_close_to_tell": 2}, "on_each_pair's_order": {"agree": 8, "disagree": 0, "too_close_to_tell": 2}, "mean_difference": -4.58, "mean_absolute_difference_as_percent_of_the_mean_size": 37.9, "mean_absolute_difference_in_changes_between_members_as_percent_of_their_mean_size": 25.2}, "LC-ωPBE-D3(BJ) against ωB97M-V": {"on_each_member's_sign": {"agree": 4, "disagree": 0, "too_close_to_tell": 1}, "on_each_pair's_order": {"agree": 8, "disagree": 0, "too_close_to_tell": 2}, "mean_difference": 3.3, "mean_absolute_difference_as_percent_of_the_mean_size": 27.3, "mean_absolute_difference_in_changes_between_members_as_percent_of_their_mean_size": 7.0}, "CCSD(T) against ωB97M-V": {"on_each_member's_sign": {"agree": 4, "disagree": 0, "too_close_to_tell": 1}, "on_each_pair's_order": {"agree": 8, "disagree": 0, "too_close_to_tell": 2}, "mean_difference": 2.48, "mean_absolute_difference_as_percent_of_the_mean_size": 21.2, "mean_absolute_difference_in_changes_between_members_as_percent_of_their_mean_size": 22.7}, "ωB97M-V in C-PCM against ωB97M-V": {"on_each_member's_sign": {"agree": 3, "disagree": 0, "too_close_to_tell": 2}, "on_each_pair's_order": {"agree": 9, "disagree": 0, "too_close_to_tell": 1}, "mean_difference": -3.14, "mean_absolute_difference_as_percent_of_the_mean_size": 44.5, "mean_absolute_difference_in_changes_between_members_as_percent_of_their_mean_size": 71.5}}}]}